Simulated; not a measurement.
{"series": "Ions by the loss of Cl from HfF₄₋ₙClₙ, in the gas", "what_changes": "the number of F ligands that Cl replaces, n", "about": "These values are gathered from the members' own records, and the series may have further members that aren't given here. A pair of members is compared in the methods that have both. The methods disagree on it if two put it in opposite orders, each by more than any stated margin, and it's otherwise too close to tell if one is within that margin. Signs are counted likewise. A percentage is null where the mean size is within the margin. Agreement between methods doesn't show that they're right.", "quantities": [{"quantity": "the threshold at 0 K of dissociative attachment, with the electron on what is lost, in eV", "methods_and_checks": ["A threshold is the least energy that an electron has to bring for the parts at rest, with no barrier or resonance calculated, and a negative one means that the step gives out energy. Single points in PySCF, in a triple-zeta basis with diffuse functions (quadruple zeta for CCSD(T)), on ωB97X-D3(BJ) structures, with a shared spin–orbit shift and, unless the value is vertical, zero-point energy. A member may never have been made. Each ion has the lowest form that any start reached. Other isomers weren't searched for, and may lie lower. Thresholds of attachment aren't checked against measurements."], "members": [{"member": "e⁻ + HfF3Cl → HfF3 + Cl⁻", "ωB97M-V": 1.75, "PBE0-D3(BJ)": 1.71, "r²SCAN-D4": 1.74, "B2GP-PLYP-D3(BJ)": 1.79, "CCSD(T)": 1.76}, {"member": "e⁻ + HfF2Cl2 → HfF2Cl + Cl⁻", "ωB97M-V": 1.71, "PBE0-D3(BJ)": 1.69, "r²SCAN-D4": 1.72, "B2GP-PLYP-D3(BJ)": 1.77, "CCSD(T)": 1.73}, {"member": "e⁻ + HfFCl3 → HfFCl2 + Cl⁻", "ωB97M-V": 1.67, "PBE0-D3(BJ)": 1.67, "r²SCAN-D4": 1.69, "B2GP-PLYP-D3(BJ)": 1.75, "CCSD(T)": 1.7}, {"member": "e⁻ + HfCl4 → HfCl3 + Cl⁻", "ωB97M-V": 1.64, "PBE0-D3(BJ)": 1.66, "r²SCAN-D4": 1.67, "B2GP-PLYP-D3(BJ)": 1.74, "CCSD(T)": 1.67}], "agreement": {"margin": 0.05, "all methods": {"on_each_member's_sign": {"agree": 4, "disagree": 0}, "on_each_pair's_order": {"agree": 0, "disagree": 0, "too_close_to_tell": 6}}, "PBE0-D3(BJ) against ωB97M-V": {"on_each_member's_sign": {"agree": 4, "disagree": 0}, "on_each_pair's_order": {"agree": 0, "disagree": 0, "too_close_to_tell": 6}, "mean_difference": -0.01, "mean_absolute_difference_as_percent_of_the_mean_size": 1.2, "mean_absolute_difference_in_changes_between_members_as_percent_of_their_mean_size": 54.1}, "r²SCAN-D4 against ωB97M-V": {"on_each_member's_sign": {"agree": 4, "disagree": 0}, "on_each_pair's_order": {"agree": 1, "disagree": 0, "too_close_to_tell": 5}, "mean_difference": 0.0125, "mean_absolute_difference_as_percent_of_the_mean_size": 1.0, "mean_absolute_difference_in_changes_between_members_as_percent_of_their_mean_size": 35.1}, "B2GP-PLYP-D3(BJ) against ωB97M-V": {"on_each_member's_sign": {"agree": 4, "disagree": 0}, "on_each_pair's_order": {"agree": 0, "disagree": 0, "too_close_to_tell": 6}, "mean_difference": 0.07, "mean_absolute_difference_as_percent_of_the_mean_size": 4.1, "mean_absolute_difference_in_changes_between_members_as_percent_of_their_mean_size": 54.1}, "CCSD(T) against ωB97M-V": {"on_each_member's_sign": {"agree": 4, "disagree": 0}, "on_each_pair's_order": {"agree": 3, "disagree": 0, "too_close_to_tell": 3}, "mean_difference": 0.0225, "mean_absolute_difference_as_percent_of_the_mean_size": 1.3, "mean_absolute_difference_in_changes_between_members_as_percent_of_their_mean_size": 18.9}}}, {"quantity": "the threshold at 0 K of dissociative ionisation, in eV", "methods_and_checks": ["A threshold is the least energy that an electron has to bring for the parts at rest, with no barrier or resonance calculated, and a negative one means that the step gives out energy. Single points in PySCF, in a triple-zeta basis with diffuse functions (quadruple zeta for CCSD(T)), on ωB97X-D3(BJ) structures, with a shared spin–orbit shift and, unless the value is vertical, zero-point energy. A member may never have been made. Each ion has the lowest form that any start reached. Other isomers weren't searched for, and may lie lower. The check that follows covers only the members that are marked as within it. On 16 measured thresholds of dissociative ionisation (of halomethanes, three hydrides and three carbonyls), ωB97M-V is off by a mean of 0.25 eV (2.1%), which passes the limit of 3% that was set beforehand, as do its trends."], "members": [{"member": "e⁻ + HfF3Cl → HfF3⁺ + Cl + 2 e⁻", "ωB97M-V": 13.33, "PBE0-D3(BJ)": 13.28, "r²SCAN-D4": 13.36, "B2GP-PLYP-D3(BJ)": 13.35, "CCSD(T)": 13.32}, {"member": "e⁻ + HfF2Cl2 → HfF2Cl⁺ + Cl + 2 e⁻", "ωB97M-V": 13.22, "PBE0-D3(BJ)": 13.17, "r²SCAN-D4": 13.25, "B2GP-PLYP-D3(BJ)": 13.24, "CCSD(T)": 13.22}, {"member": "e⁻ + HfFCl3 → HfFCl2⁺ + Cl + 2 e⁻", "ωB97M-V": 13.11, "PBE0-D3(BJ)": 13.05, "r²SCAN-D4": 13.13, "B2GP-PLYP-D3(BJ)": 13.13, "CCSD(T)": 13.11}, {"member": "e⁻ + HfCl4 → HfCl3⁺ + Cl + 2 e⁻", "ωB97M-V": 13.0, "PBE0-D3(BJ)": 12.93, "r²SCAN-D4": 13.02, "B2GP-PLYP-D3(BJ)": 13.01, "CCSD(T)": 13.0}], "agreement": {"margin": 0.05, "all methods": {"on_each_member's_sign": {"agree": 4, "disagree": 0}, "on_each_pair's_order": {"agree": 6, "disagree": 0}}, "PBE0-D3(BJ) against ωB97M-V": {"on_each_member's_sign": {"agree": 4, "disagree": 0}, "on_each_pair's_order": {"agree": 6, "disagree": 0}, "mean_difference": -0.0575, "mean_absolute_difference_as_percent_of_the_mean_size": 0.4, "mean_absolute_difference_in_changes_between_members_as_percent_of_their_mean_size": 6.4}, "r²SCAN-D4 against ωB97M-V": {"on_each_member's_sign": {"agree": 4, "disagree": 0}, "on_each_pair's_order": {"agree": 6, "disagree": 0}, "mean_difference": 0.025, "mean_absolute_difference_as_percent_of_the_mean_size": 0.2, "mean_absolute_difference_in_changes_between_members_as_percent_of_their_mean_size": 3.6}, "B2GP-PLYP-D3(BJ) against ωB97M-V": {"on_each_member's_sign": {"agree": 4, "disagree": 0}, "on_each_pair's_order": {"agree": 6, "disagree": 0}, "mean_difference": 0.0175, "mean_absolute_difference_as_percent_of_the_mean_size": 0.1, "mean_absolute_difference_in_changes_between_members_as_percent_of_their_mean_size": 2.7}, "CCSD(T) against ωB97M-V": {"on_each_member's_sign": {"agree": 4, "disagree": 0}, "on_each_pair's_order": {"agree": 6, "disagree": 0}, "mean_difference": -0.0025, "mean_absolute_difference_as_percent_of_the_mean_size": 0.0, "mean_absolute_difference_in_changes_between_members_as_percent_of_their_mean_size": 2.7}}}, {"quantity": "the threshold at 0 K of dissociative attachment, with the electron on what remains, in eV", "methods_and_checks": ["A threshold is the least energy that an electron has to bring for the parts at rest, with no barrier or resonance calculated, and a negative one means that the step gives out energy. Single points in PySCF, in a triple-zeta basis with diffuse functions (quadruple zeta for CCSD(T)), on ωB97X-D3(BJ) structures, with a shared spin–orbit shift and, unless the value is vertical, zero-point energy. A member may never have been made. Each ion has the lowest form that any start reached. Other isomers weren't searched for, and may lie lower. Thresholds of attachment aren't checked against measurements."], "members": [{"member": "e⁻ + HfF3Cl → HfF3⁻ + Cl", "ωB97M-V": 4.09, "PBE0-D3(BJ)": 4.11, "r²SCAN-D4": 4.29, "B2GP-PLYP-D3(BJ)": 4.07, "CCSD(T)": 3.96}, {"member": "e⁻ + HfF2Cl2 → HfF2Cl⁻ + Cl", "ωB97M-V": 4.0, "PBE0-D3(BJ)": 4.05, "r²SCAN-D4": 4.22, "B2GP-PLYP-D3(BJ)": 4.0, "CCSD(T)": 3.87}, {"member": "e⁻ + HfFCl3 → HfFCl2⁻ + Cl", "ωB97M-V": 3.92, "PBE0-D3(BJ)": 3.99, "r²SCAN-D4": 4.17, "B2GP-PLYP-D3(BJ)": 3.94, "CCSD(T)": 3.79}, {"member": "e⁻ + HfCl4 → HfCl3⁻ + Cl", "ωB97M-V": 3.89, "PBE0-D3(BJ)": 3.98, "r²SCAN-D4": 4.14, "B2GP-PLYP-D3(BJ)": 3.92, "CCSD(T)": 3.75}], "agreement": {"margin": 0.05, "all methods": {"on_each_member's_sign": {"agree": 4, "disagree": 0}, "on_each_pair's_order": {"agree": 4, "disagree": 0, "too_close_to_tell": 2}}, "PBE0-D3(BJ) against ωB97M-V": {"on_each_member's_sign": {"agree": 4, "disagree": 0}, "on_each_pair's_order": {"agree": 5, "disagree": 0, "too_close_to_tell": 1}, "mean_difference": 0.0575, "mean_absolute_difference_as_percent_of_the_mean_size": 1.4, "mean_absolute_difference_in_changes_between_members_as_percent_of_their_mean_size": 33.8}, "r²SCAN-D4 against ωB97M-V": {"on_each_member's_sign": {"agree": 4, "disagree": 0}, "on_each_pair's_order": {"agree": 4, "disagree": 0, "too_close_to_tell": 2}, "mean_difference": 0.23, "mean_absolute_difference_as_percent_of_the_mean_size": 5.8, "mean_absolute_difference_in_changes_between_members_as_percent_of_their_mean_size": 26.5}, "B2GP-PLYP-D3(BJ) against ωB97M-V": {"on_each_member's_sign": {"agree": 4, "disagree": 0}, "on_each_pair's_order": {"agree": 5, "disagree": 0, "too_close_to_tell": 1}, "mean_difference": 0.0075, "mean_absolute_difference_as_percent_of_the_mean_size": 0.4, "mean_absolute_difference_in_changes_between_members_as_percent_of_their_mean_size": 25.0}, "CCSD(T) against ωB97M-V": {"on_each_member's_sign": {"agree": 4, "disagree": 0}, "on_each_pair's_order": {"agree": 5, "disagree": 0, "too_close_to_tell": 1}, "mean_difference": -0.132, "mean_absolute_difference_as_percent_of_the_mean_size": 3.3, "mean_absolute_difference_in_changes_between_members_as_percent_of_their_mean_size": 4.4}}}]}